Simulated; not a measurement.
{"formula": "La2Co2GeSi", "space_group": "P4mm", "property": "magnetic ground state among collinear orders", "method": {"name": "r²SCAN", "program": "dft", "known_error": "On metals of V to Ni other than oxides and halides in our tests, it told rightly whether a magnet has a net moment or is an antiferromagnet in 82 of 96, made strong magnets' net moments 14% too large on average, and gave moments to 13 of 22 that have no magnetic order. Its competing phases and elements may have used any of our builds. Put on one zero, their energies agreed within 0.13 meV per atom in nine of ten, but about one magnetic run in fifty ended in another state."}, "notes": ["The moments are spins alone, and a site's is that within a sphere whose radius is about 0.4 of its atom's shortest bond.", "r²SCAN puts the magnetic metals Cr, Fe and Co too low in energy beside many of their compounds, so one that has been made can seem unstable, most of all where that element is among its competing phases.", "Plain r²SCAN's moments in the antiferromagnetic metals that we tested were about right where the measured ones are large, but 1 to 2 μB too high where those are about 2 μB or less. Plain r²SCAN also gives moments, small or large, to many metals that have no magnetic order."], "caution": "Some of these results are doubtful; see the notes after them.", "structure": {"cell": {"a": 4.154, "c": 7.119}, "sites": [["La", "1a", 0, 0, 0], ["La", "1b", 0.5, 0.5, 0.3881], ["Co", "2c", 0.5, 0, 0.6992], ["Ge", "1a", 0, 0, 0.5211], ["Si", "1b", 0.5, 0.5, 0.8579]], "relaxed_in": "r²SCAN", "starting_structure": "a calculated one from the Open Quantum Materials Database"}, "values": {"magnetic_order": "antiferromagnetic", "kind_of_order_is_decided_in_this_method": true, "net_moment_μB_per_formula_unit": 0.0, "site_moments_μB": {"Co": [1.09, -1.09]}, "list_of_orders": [{"order": "the ground state's order (spins opposed in half of the Co–Co pairs at 2.92 Å and none at 7.17 Å)", "energy_meV_per_magnetic_atom": -7.2}, {"order": "spins opposed in half of the Co–Co pairs at 2.92 Å and half at 7.17 Å", "energy_meV_per_magnetic_atom": -5.9}, {"order": "spins opposed in half of the Co–Co pairs at 2.92 Å and all at 7.17 Å", "energy_meV_per_magnetic_atom": -3.7}, {"order": "parallel spins (0.7 μB on Co)", "energy_meV_per_magnetic_atom": 0}, {"order": "spins opposed in all of the Co–Co pairs at 2.92 Å and all at 7.17 Å", "energy_meV_per_magnetic_atom": 71}]}, "ground_state": {"method": "r²SCAN", "program": "dft", "energy_above_hull_meV_per_atom": 56}, "notes_on_the_results": {"notes": ["By their coarse meshes of k-points, the list's energies can be several meV off.", "Spins are opposed in half of the Co–Co pairs at 2.94 Å and in all at 4.15 Å. The spins form alternating (110) layers, 2.9 Å apart.", "This is the lowest state found from 11 collinear starts. The list's distances and energies, per Co, are from rougher runs with fewer k-points, on the structure relaxed from parallel spins. With the two compared states relaxed and with the full k-points, this state lies 20 meV per Co below parallel spins. The list leaves out further states, from +0.7 up.", "In its magnetic order, a distortion strains the crystal by up to 1.0%, which is averaged out in the structure that is given."]}}